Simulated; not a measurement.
{"formula": "ScNi2Ge3", "space_group": "I4/mmm", "property": "optical response and colour of a metal", "method": {"name": "r²SCAN", "program": "dft", "known_error": "In our tests on 21 metals, its reflectance near 633 nm missed the measured one by 4 percentage points in the median, but by 19 to 28 in copper, TiN and AuAl₂, and in an earlier test by 38 in VN."}, "notes": ["The spectrum is that of independent particles, without local fields or spin–orbit coupling. The free electrons' damping isn't calculated, but taken as 0.1 eV. The transitions between bands are smeared by 0.1 eV, and their lifetimes, which would smooth peaks and dips, are left out.", "A reflectance is a flat surface's at normal incidence, and the colour is that of its mirror reflection in daylight. They and ε are means over polarisations. The film is free-standing and has that mean ε, and the sunlight is AM1.5G. The sphere is far smaller than the wavelength, and a value for a range is a mean over photon energy.", "The lowest plasmon is taken as the first energy at which ε₁ rises through zero with an ε₂ under 2, or under 5 if that zero is sharp. The strongest peak of energy loss can lie far higher. Over 8 eV ε₁ often grazes zero, so the plasmon can be many eV wide, and another zero could have counted. Its energy hasn't been tested against measurement."], "values": {"unscreened_plasma_energy_of_free_electrons_eV": 4.3, "least_unscreened_plasma_energy_over_polarisations_eV": 3.67, "polarisation_of_plasmon_and_onset": "across c", "lowest_plasmon_eV": 16.97, "interband_onset_eV": null, "reflectance_percent": {"450 nm": 51, "550 nm": 52, "633 nm": 52, "650 nm": 52}, "permittivity_at_633_nm": {"ε1": 2.1, "ε2": 20}, "interband_ε2": {"0.5 eV": 68, "0.75 eV": 34, "1 eV": 26, "1.25 eV": 23, "1.5 eV": 21, "2 eV": 20, "3 eV": 14, "5 eV": 10}, "colour_CIELAB": {"L*": 77, "a*": 1, "b*": 2, "C*": 2}, "sunlight_absorbed_by_an_opaque_piece_percent": 43, "daylight_through_a_10_nm_film_percent": 24, "width_of_hyperbolic_range_eV": 0.0, "absorption_of_a_small_sphere_in_water_um2_per_um3": {"400 to 700 nm": 15, "700 to 1350 nm": 6.1}, "mean_interband_ε2_from_800_to_2500_nm": 30}, "structure": {"cell": {"a": 3.941, "c": 23.91}, "sites": [["Sc", "4e", 0, 0, 0.1542], ["Ni", "4d", 0, 0.5, 0.25], ["Ni", "4e", 0, 0, 0.3995], ["Ge", "4e", 0, 0, 0.3044], ["Ge", "8g", 0, 0.5, 0.0521]], "relaxed_in": "r²SCAN", "starting_structure": "a calculated one, made by putting other elements into a structure from the Materials Project or the Crystallography Open Database and relaxing it with the learned potential PET-OMat"}, "ground_state": {"method": "r²SCAN", "program": "dft", "energy_above_hull_meV_per_atom": 31, "magnetic_order": "none"}, "notes_on_the_results": {"notes": ["The free electrons' plasma energy is 4.30 eV (4.6 across c and 3.7 along c). The plasmon is given for light polarised across c, where the crystal conducts best. That polarisation's ε₁ first rises through zero at 1.22 eV, but with an ε₂ of 24 that is too damped to count as a plasmon. The lowest zero that is sharp, or has little loss, is the plasmon at 16.97 eV.", "For light polarised across c, the ε₂ of the transitions between bands is already over 1 at 0.3 eV, the lowest energy that is looked at, so no onset is given. A clear window, in which it stays under 1 just above the plasmon, is looked for only where the plasmon lies under 5 eV.", "At 633 nm, by axis, ε is −0.17 + 21i across c and 6.7 + 18i along c. Depending on the polarisation, it reflects 55% across c and 48% along c, a contrast of 7 points.", "The absorption of a small sphere of it in water has no strong, clear peak between 0.5 and 5 eV, but rises to 51 μm² per μm³ by 5 eV. The sphere's plasmon needs ε₁ near −3.5 and a small ε₂.", "From 2.53 eV to 3.33 eV, ε₁ is negative for one polarisation and positive for another, and that is the widest of several such stretches. But to count as hyperbolic it has to be larger in size than ε₂ in both, and no such range is 0.05 eV wide. Within that stretch it comes nearest at 2.84 eV, where ε is −2.9 + 15i across c and 4.8 + 15i along c."]}, "run_times": {"this_property": ["r²SCAN single point with independent-particle optics (12 atoms, 324 k-points, 162-point k-mesh for the optics, 179 bands, k·p interpolation between the k-points): 2.4 min on 4 vCPUs (AMD EPYC)."]}}